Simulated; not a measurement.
{"film": "amorphous In–Ga–Zn oxide (In:Ga:Zn = 4:2:3)", "defect": "one Cl in place of an O", "series": "Cl atoms in place of O in amorphous In–Ga–Zn oxide (In:Ga:Zn = 4:2:3), from site to site", "method": "Plane-wave PAW DFT in our DFT code, at the one k-point (¼, ¼, ¼) and at the film's own fixed lattice. r²SCAN found the structures, with the middle of a smooth cutoff at 330 eV in the searches and then at 540 eV. HSE06, DD-PBE0 and HISS are single points at those structures, at 510 eV. DD-PBE0 has 1/ε∞ = 0.267 of exact exchange, by the film's calculated ε∞, and HISS is a double range-separated hybrid. An even number of electrons was relaxed without spin, and then tested for a lower magnetic state in r²SCAN, but not in the hybrids. \"HSE06, relaxed\" is no single point, but has each structure converged again in HSE06. At each charge DFT relaxed starting structures about the site. Where a first round of those gave a form of the wanted sort, with an even number of electrons, a learned potential proposed more. The lowest form of that sort was taken, which needn't be the lowest in the cell. Where hops were searched, it then settled, step by step, into any lower minimum that it reaches with its charge kept, either over less than 0.2 eV or, if that minimum is no hop away, by a way no higher than its lowest hop. The film wasn't annealed about it. At +1 it's the ion Cl⁻ at the chosen O's site, or within 2.5 Å of it. At −1, r²SCAN searched for a form that traps two further electrons on metals, of which one lies within 4.2 Å of that site or of the ion. Where there is none, or the level (+1/−1) lies over the conduction edge, it's a shallow donor as far as this search shows, and any such trap is at most metastable. Its starts had the ion at or beside its site, so that form and level are for an ion that has had no time to diffuse away. Parting into a neutral vacancy and a distant ion is often lower, and is estimated apart, where both were calculated. That adds the vacancy's formation energy to that of the added ion that is its cell's lowest in r²SCAN, with no interaction or barrier. Charge 0 wasn't searched, since all three traps of one electron that we tested gave it to the band in a larger cell. A formation energy has the Fermi level at the same method's conduction edge, counts Cl from ½Cl₂ and O from ½O₂ at rest, and has Kumagai and Oba's correction for a charge's images. A level (q/q′) is the Fermi level at which those charges' lowest forms tie. Unless they say otherwise, levels are counted from the same method's conduction edge in the perfect cell, with its atoms at rest, so a positive one is in the band. The valence edge is that cell's highest filled level, and a level under it means that the holes would rather be in the band. Two charges' forms may lie at different places, and what is calculated from both then includes the energy of that move. The edges are from a 2×2×2 mesh through Γ. Electrons that spread over more than a quarter of the atoms are the band's, and give no value. Atoms' charges and spins, lengths and harmonic wavenumbers are r²SCAN's, the last with all but the defect's own atoms held. A free energy adds the ideal gases, those atoms' modes and an O₂'s spin states, less the chosen O's three modes for each O of the film that those atoms include or replace, and no other change in the film's vibrations or edges. To see whether the glass itself had relaxed, each of r²SCAN's forms was undone and relaxed, which can miss a gain. A form one hop away wasn't, and may include one. It's the end of a hop that was recorded, and others may end lower. In, Ga and Zn count as bonded to O, F or N within 2.65, 2.35 and 2.5 Å, and to Cl within 0.35 more. Two anions are bonded within 2.1 Å, or 2.3 with Cl. A metal's count of O leaves out an added O₂. Its bond to O is broken or made if it passes that length by 0.15 Å on both sides. Coordinates are in Å from the middle of the defect's anions, or from the O that has most of a lone hole, as are a form's distances to the chosen site and to other forms. The film's change leaves out any atom that is added or taken out, with its bonds.", "film's_making": "The film is modelled by 6 cubic, periodic and stoichiometric cells of 168 atoms, with no surface and no hydrogen of their own. A learned potential cooled each from a melt, at 10 K/ps from 1,900 to 700 K, at no pressure. 2 more of this film's cells were dropped for beginning to crystallise. r²SCAN relaxed the cells to zero pressure, though a cube keeps a shear stress of about 1 GPa, and aged them: it put a vacancy (neutral, and +2) or a proton at each O, or a hydride beside each metal atom, relaxed, undid that and relaxed again, and kept any form that was over 0.04 eV lower with no O–O or metal–metal bond. A wider search can still find lower ones. A sputtered or ALD film isn't made so, and its structure may differ.", "known_errors": "At 30 sites of ten such defects in three compositions, r²SCAN's search was repeated with up to twice the starts and other random shakes. Of their 55 forms, 51 kept their energy within 0.05 eV. The other four differed by 0.3 to 0.5 eV (20 to 35% of r²SCAN's mean gap), two each way, so a search can miss a lower form. The two that fell were among the five traps beside F or Cl, so the level (+1/−1) may well be too high, there by 0.15 eV. In cells four times as large, relaxed again in r²SCAN at the lower cutoff and with no new search, 55 formation energies moved by 0.13 eV, and 39 levels by 0.12 (root mean squares; both about 9% of that gap). Those of charged added O, of two holes and of two trapped electrons moved by up to 0.5. At the same structures, 16 r²SCAN levels differed in VASP by 0.04 eV, and 47 formation energies by 0.08 (root mean squares; 3 and 6% of that gap). At 15 sites this defect's formation energy at +1 was higher there, by 0.13 eV (9%) on average, for a reason that we haven't traced. From each method's conduction edge, 27 two-electron levels of added O, and of N, F or Cl in an O's place, lay on average 0.60 eV higher in r²SCAN than in the RPA with G₀W₀'s edge, and 0.42 higher in HSE06 (20 and 14% of G₀W₀'s gap). DD-PBE0's and HISS's differed from the RPA's by 2 and 4% of it (root mean squares).", "lab_check": "No energy or level of this defect in an amorphous film was compared with a measurement, so those and their trends with composition are unchecked. In crystals, the enthalpies of making ZnCl₂, GaCl₃ and InCl₃ from their metals' oxides and Cl₂, with O₂ given off, were compared with measured ones, at 298 K and with r²SCAN's harmonic modes. HSE06's were 0.06 eV off for each Cl (a root mean square; 25% of these small enthalpies), within our bar of 0.2 eV, r²SCAN's 28%, DD-PBE0's 24% and HISS's 9%. HSE06's changes between metals were off by 12% of the measured changes, within our bar of 50%. None has dispersion, which would lower these open crystals, so errors may cancel there. HSE06's gap of amorphous InGaZnO₄ is 21% under measured ones, and DD-PBE0's and HISS's are 8 to 9% over.", "cell": {"atoms": "In32 Ga16 Zn24 O96", "side_Å": 13.03, "film's_density_g/cm³": 6.04}, "site": "cell 6, site 152 (InGaZn2), an O that was chosen at random, apart from its cell's others", "that_O_in_the_perfect_film": {"its_metals_(and_how_many_O_each_has)": "Ga at 1.82 Å (4 O), Zn at 1.97 Å (4 O), Zn at 2.02 Å (5 O), In at 2.26 Å (6 O)", "Bader_charge_e": -1.3, "electron's_potential_energy_over_the_mean_at_O_eV": -0.14, "atoms_within_3.5_Å_of_it_xyz": "O 0.00 0.00 0.00; Ga 0.23 -1.33 -1.23; Zn -1.48 1.23 -0.46; Zn -0.13 -1.27 1.56; In 1.37 1.49 1.02; O -0.63 2.47 0.79; O 0.29 0.55 2.67; O -0.62 -2.71 -0.26; O 1.86 -1.55 1.66; O 1.97 -1.59 -1.58; O 2.34 1.74 -0.76; O -0.97 -1.27 -2.62; O -2.98 0.38 -1.17; Zn 2.99 -1.75 0.11"}, "cell's_gap_eV": {"r²SCAN": 1.01, "HSE06": 2.14, "DD-PBE0": 3.0, "HISS": 3.04, "HSE06, relaxed": 2.21}, "calculated_static_permittivity_in_the_correction": 13.1, "charges": [{"charge": "+1", "starting_structures": "35", "it_is": "a chloride ion", "its_anions": [{"atom": "Cl", "its_metals_(and_how_many_O_each_has)": "Ga at 2.29 Å (3 O), Zn at 2.48 Å (3 O), Zn at 2.64 Å (4 O), In at 2.73 Å (5 O)", "Bader_charge_e": -0.63}], "from_the_chosen_site_Å": 0.3, "film's_change": {"furthest_move": "O by 1.47 Å", "move_over_0.5_Å": "11 O, 2 Ga and 5 Zn", "bonds_broken": "3 In–O, 3 Ga–O and 5 Zn–O", "bonds_made": "4 In–O, 3 Ga–O and 5 Zn–O"}, "atoms_within_3.5_Å_xyz": "Cl 0.00 0.00 0.00; Ga 0.95 -0.02 -2.08; Zn -1.80 1.71 -0.07; Zn 0.45 -2.32 1.16; In 1.60 1.98 1.00; O -0.37 2.87 0.52; O -0.56 -0.90 -2.77; O 0.72 1.15 2.68; O -0.39 -3.01 -0.38; O 2.17 -1.46 1.61; O 2.23 -1.27 -1.76; O 2.45 1.74 -0.88; O -2.86 0.58 -1.15", "its_own_atoms'_wavenumbers_cm⁻¹": [271, 224, 189], "formation_energy_eV": {"r²SCAN": 1.47, "HSE06": 1.79, "DD-PBE0": 2.13, "HISS": 2.15, "HSE06, relaxed": 1.85}, "of_which_the_images'_correction_in_r²SCAN_eV": 0.04, "to_add_for_a_free_energy_eV": {"against": "1 bar of Cl₂ and 0.2 bar of O₂"}}, {"charge": "−1", "starting_structures": "49, of which 28 shared their charge with a band, or had no bond to hold it", "it_is": "a chloride ion, with two electrons trapped near it", "its_anions": [{"atom": "Cl", "its_metals_(and_how_many_O_each_has)": "Ga at 2.31 Å (3 O), Zn at 2.63 Å (4 O), Zn at 2.73 Å (3 O), In at 2.90 Å (5 O)", "Bader_charge_e": -0.68}], "trapped_electrons": {"of_the_highest_filled_level": "In with 3 O has 29% (and gains 0.86 e), In with 4 O has 9% (and gains 0.28 e)", "closest_of_those_metals": "In–In at 2.93 Å, against 3.68 in the perfect film"}, "from_the_chosen_site_Å": 0.69, "film's_change": {"furthest_move": "O by 2.09 Å", "move_over_0.5_Å": "11 O, 2 Ga, 4 Zn and 1 In", "bonds_broken": "3 In–O, 3 Ga–O and 4 Zn–O", "bonds_made": "3 In–O, 3 Ga–O and 4 Zn–O"}, "atoms_within_3.5_Å_xyz": "Cl 0.00 0.00 0.00; Ga 1.07 -0.08 -2.04; Zn 0.81 -2.31 0.96; Zn -1.58 2.21 -0.30; In 2.00 1.91 0.89; O -0.02 2.90 0.72; O 1.13 1.11 2.59; O -0.28 -1.11 -2.91; O 0.30 1.42 -2.79; O 0.18 -3.09 -0.65; O 2.52 -1.45 1.39; O 2.51 -1.17 -1.89; O 2.78 1.61 -1.00; O -0.55 -2.38 2.33; In -3.28 -0.79 -0.92", "its_own_atoms'_wavenumbers_cm⁻¹": [257, 193, 146], "trapped_electrons'_Kohn–Sham_level_from_the_conduction_edge_eV": {"r²SCAN": -0.4, "HSE06": -0.97, "DD-PBE0": -1.75, "HISS": -1.47, "HSE06, relaxed": -1.2}, "formation_energy_eV": {"r²SCAN": 3.48, "HSE06": 3.5, "DD-PBE0": 3.15, "HISS": 3.51, "HSE06, relaxed": 3.44}, "of_which_the_images'_correction_in_r²SCAN_eV": 0.07, "to_add_for_a_free_energy_eV": {"against": "1 bar of Cl₂ and 0.2 bar of O₂"}}], "between_the_charges'_forms_in_r²SCAN_Å": {"+1 and −1": 0.4}, "levels_from_the_conduction_edge_eV": {"(+1/−1)": {"r²SCAN": 1.0, "HSE06": 0.86, "DD-PBE0": 0.51, "HISS": 0.68, "HSE06, relaxed": 0.8}}, "stablest_of_these_charges_at_the_conduction_edge,_before_any_hop": {"r²SCAN": "+1", "HSE06": "+1", "DD-PBE0": "+1", "HISS": "+1", "HSE06, relaxed": "+1"}, "those_methods_agree_on_it": true, "formation_energy_of_this_site's_bare_vacancy,_before_any_settling_elsewhere,_by_charge_eV": {"+2": {"r²SCAN": 2.91, "HSE06": 3.16, "DD-PBE0": 3.92, "HISS": 4.24, "HSE06, relaxed": 3.28}, "0": {"r²SCAN": 3.79, "HSE06": 3.64, "DD-PBE0": 3.69, "HISS": 4.12, "HSE06, relaxed": 3.62}}, "energy_of_filling_it_from_½Cl₂,_with_electrons_at_the_conduction_edge_eV": {"from charge 0 to +1": {"r²SCAN": -2.31, "HSE06": -1.85, "DD-PBE0": -1.56, "HISS": -1.96, "HSE06, relaxed": -1.77}, "from charge +2 to +1": {"r²SCAN": -1.44, "HSE06": -1.37, "DD-PBE0": -1.79, "HISS": -2.09, "HSE06, relaxed": -1.43}}, "if_it_parts_into_that_vacancy_and_a_distant_ion": {"added_ions_compared_in_this_cell": 1, "formation_energy_of_the_lowest_at_−1_eV": {"r²SCAN": -1.46, "HSE06": -1.29, "DD-PBE0": -1.7, "HISS": -1.83, "HSE06, relaxed": -1.33}, "its_sum_with_the_neutral_vacancy's_eV": {"r²SCAN": 2.33, "HSE06": 2.35, "DD-PBE0": 1.99, "HISS": 2.29, "HSE06, relaxed": 2.29}, "that_sum_over_the_searched_form_at_−1_eV": {"r²SCAN": -1.15, "HSE06": -1.15, "DD-PBE0": -1.15, "HISS": -1.22, "HSE06, relaxed": -1.15}, "level_(+1/−1)_with_that_sum,_from_the_conduction_edge_eV": {"r²SCAN": 0.43, "HSE06": 0.28, "DD-PBE0": -0.07, "HISS": 0.07, "HSE06, relaxed": 0.22}}, "notes": ["At charge +1, this is the form into which it settled while its hops were searched, 0.10 eV under the first search's lowest in r²SCAN. ", "At charge −1, in r²SCAN, the highest filled level lies within 0.55 eV of the conduction edge, so in a larger cell the band may take its electrons.", "At charge +1, the film doesn't go back once the defect is undone, but in r²SCAN stays 0.36 eV over where it began.", "At charge −1, the film doesn't go back once the defect is undone, but in r²SCAN stays 0.43 eV over where it began.", "In r²SCAN, HSE06, DD-PBE0, HISS and relaxed HSE06 it's a shallow donor here, unless the ion can leave its site behind, and this form at −1 is at most metastable."], "note_on_the_runs": "A run of rough relaxations has up to four, with the time of all and the steps of the longest.", "run_times": ["rough r²SCAN relaxations of a search, in our DFT code, 47 runs (168 atoms): 100 to 2,409 s each on 4 vCPUs (AMD EPYC, AMD EPYC 9755, Intel Xeon).", "relaxations with a learned potential, and not DFT (168 atoms): 7 s on one shared H100.", "r²SCAN relaxation and single point, in our DFT code, 7 runs (168 atoms): 186 to 695 s each on 8 vCPUs (AMD EPYC, Intel Xeon).", "single points in HSE06, DD-PBE0, HISS, with the search for lower states, in our DFT code, 3 runs (168 atoms): 44 to 53 s each on one H100.", "HSE06 relaxation and single point, in our DFT code, 4 runs (168 atoms): 24 to 33 s each on one H100.", "r²SCAN force constants by finite differences, in our DFT code, 4 runs (168 atoms): 212 to 707 s each on 8 vCPUs (AMD EPYC, AMD EPYC 9755, Intel Xeon).", "the molecule Cl₂ in each method, with its modes, in our DFT code (2 atoms): 168 s on 8 vCPUs (AMD EPYC).", "the molecule O₂ in each method, in our DFT code (2 atoms): 291 s on 8 vCPUs (AMD EPYC).", "rough r²SCAN relaxations of a search, in our DFT code (168 atoms): 51 s on 8 vCPUs (AMD EPYC).", "single points in HSE06, DD-PBE0, HISS, with the search for lower states, in our DFT code (168 atoms): 53 s on one H200.", "single points in r²SCAN, HSE06, DD-PBE0, HISS, with the search for lower states, in our DFT code (168 atoms): 136 s on one H200.", "single points in HSE06, with the search for lower states, in our DFT code (168 atoms): 36 s on one H200."]}